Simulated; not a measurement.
{"formula": "TaNbCo", "space_group": "Fmmm", "property": "relaxed structure and formation energy", "method": {"name": "r²SCAN", "program": "dft", "known_error": "On alloys and other crystals with few anions or none in our tests, it missed measured formation enthalpies by 0.05 eV per atom and volumes by 1.5% on average. Its competing phases and elements may have used any of our builds. Put on one zero, their energies agreed within 0.13 meV per atom in nine of ten, but about one magnetic run in fifty ended in another state."}, "notes": ["A learned potential took the relaxation's first steps, and DFT finished it. No distortion of lower symmetry was looked for, except any that an order of spins or orbitals brings, so the crystal may be unstable against one.", "The values with spin–orbit coupling rest on a further run, with no atom moved. All the others leave it out.", "The hull is built from a list of measured and predicted phases of these elements, in the same method. Most of those were relaxed by a learned potential and then loosely by DFT, which in a few left the potential's cell as it was.", "In our tests the cohesive energies of 22 transition metals missed by 0.4 eV per atom on average, and a compound carries its elements' errors in proportion.", "The states at the Fermi level are averaged over about 0.1 eV.", "The formation energy is relative to bcc Ta, bcc Nb and ferromagnetic fcc Co (lower in r²SCAN than its usual form).", "Our list of phases has no other structure of this formula, so none was compared.", "r²SCAN puts the magnetic metals Cr, Fe and Co too low in energy beside many of their compounds, so one that has been made can seem unstable, most of all where that element is among its competing phases. In our tests, the formation energies of CoSb, Co₂P, Zr₂Co, HfCo₂, FeGe, FeSi and Cr₃Si lay about 0.1 to 0.2 eV per atom above measured ones, but those of Pt's alloys with Cr or Fe (CrPt₃, FePt, FePt₃ and Fe₃Pt) lay about as far below."], "structure": {"cell": {"a": 4.986, "b": 8.475, "c": 8.716}, "sites": [["Ta", "8i", 0, 0, 0.161], ["Nb", "8h", 0, 0.3399, 0], ["Co", "8f", 0.25, 0.25, 0.25]], "relaxed_in": "r²SCAN", "before_relaxation": {"source": "a calculated one, made by putting other elements into a structure from the Materials Project or the Crystallography Open Database and relaxing it with the learned potential PET-OMat", "space_group": "Fmmm", "cell": {"a": 4.982, "b": 8.579, "c": 8.779}, "sites": [["Ta", "8i", 0, 0, 0.1609], ["Nb", "8h", 0, 0.3402, 0], ["Co", "8f", 0.25, 0.25, 0.25]]}}, "values": {"formation_energy_eV_per_atom": -0.138, "energy_above_hull_meV_per_atom": 0, "cohesive_energy_eV_per_atom": 6.51, "band_gap_eV": 0.0, "states_at_fermi_level_per_eV_per_atom": 0.79, "unenhanced_sommerfeld_coefficient_mJ_per_K2_per_mol_of_atoms": 1.86, "density_g_per_cm3": 12.0, "volume_Å3_per_atom": 15.35, "magnetic_order": "none", "formation_energy_with_spin_orbit_eV_per_atom": -0.145, "band_gap_with_spin_orbit_eV": 0.0, "states_at_fermi_level_with_spin_orbit_per_eV_per_atom": 0.81, "dimensions_of_bonding": 3, "is_polar": false, "nearest_neighbours_Å": {"Co–Co": 2.49, "Ta–Co": 2.58, "Nb–Co": 2.62}, "neighbours": {"Ta": "4 Co at 2.58 Å, 3 Ta (1 at 2.81 and 2 at 2.94 Å) and 8 Nb (4 at 3.17, 2 at 3.20 and 2 at 3.25 Å)", "Nb": "4 Co at 2.62 Å, 3 Nb (1 at 2.71 and 2 at 2.92 Å) and 8 Ta (4 at 3.17, 2 at 3.20 and 2 at 3.25 Å)", "Co": "2 Co at 2.49 Å, 4 Ta at 2.58 Å and 4 Nb at 2.62 Å"}, "lowest_mixture_of_other_formulas": [{"formula": "TaCo", "space_group": "Pm-3m", "share_of_atoms": 0.667, "formation_energy_eV_per_atom": -0.207, "structure_is_from": "the Materials Project"}, {"formula": "Nb", "share_of_atoms": 0.333}], "energy_above_that_mixture_meV_per_atom": 0}, "notes_on_the_results": {"notes": ["The relaxed crystal is itself among the listed phases, one from Alexandria.", "No lower state came from starting with parallel or opposed spins."]}, "run_times": {"relaxation_and_ground_state": ["r²SCAN single point, 12 runs: from 7 s (6 atoms, 360 k-points, light settings) to 30 s (12 atoms, 180 k-points, spin-polarised, light settings) on 4 vCPUs (AMD EPYC), summing to 3.5 min.", "r²SCAN relaxation (6 atoms, 432 k-points, 6 steps): 17 s on 4 vCPUs (AMD EPYC).", "r²SCAN single point with band energies (6 atoms, 8×8×8 k-mesh, bands at 365 k-points): 9 s on 16 vCPUs (AMD EPYC).", "r²SCAN single point with density of states (6 atoms, 6×6×6 k-mesh, 12×12×12 k-mesh for the density of states): 15 s on 4 vCPUs (AMD EPYC).", "r²SCAN+SOC single point with density of states (6 atoms, 6×6×6 k-mesh, 12×12×12 k-mesh for the density of states): 18 s on 16 vCPUs (AMD EPYC).", "Together these used 23 vCPU-minutes."]}}